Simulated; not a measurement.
{"series": "Monolayers with B on the site of an anion", "what_changes": "the host", "about": "These values are gathered from the members' own records, and the series may have further members that aren't given here. A pair of members is compared in the methods that have both. The methods disagree on it if two put it in opposite orders, each by more than any stated margin, and it's otherwise too close to tell if one is within that margin. Signs are counted likewise. A percentage is null where the mean size is within the margin. Agreement between methods doesn't show that they're right.", "quantities": [{"quantity": "the neutral defect's formation energy, with every element from its own phase, in eV", "methods_and_checks": ["Plane-wave DFT, of single defects or pairs in free-standing monolayers, in cells of 72 to 252 sites at Γ, with no spin–orbit coupling. Each charge's lowest shape and spin was searched for, and charged cells are corrected to a lone defect. HSE06, r²SCAN+rVV10 and rev-vdW-DF2 are relaxed on their own lattices. The screened hybrid, whose exact exchange follows the sheet's screening, is a single point on HSE06's structure. X_Y is X on a site of Y, v a vacancy, ad an adatom and i an interstitial. The levels missed their lab check, by about 15% of the gap against 12 that were measured on substrates, and ordered those no better than chance. HSE06's type of doping was right in 24 of 26 cases. No formation energy was checked against a measurement."], "members": [{"member": "B_S in MoS₂", "HSE06": 4.11, "r²SCAN+rVV10": 4.1, "rev-vdW-DF2": 4.01}, {"member": "B_S in WS₂", "HSE06": 4.29, "r²SCAN+rVV10": 4.22, "rev-vdW-DF2": 4.09}, {"member": "B_Se in WSe₂", "HSE06": 3.54, "r²SCAN+rVV10": 3.43, "rev-vdW-DF2": 3.27}, {"member": "B_Se in MoSe₂", "HSE06": 3.48, "r²SCAN+rVV10": 3.44, "rev-vdW-DF2": 3.32}, {"member": "B_Te in MoTe₂", "HSE06": 2.56, "r²SCAN+rVV10": 2.48, "rev-vdW-DF2": 2.42}, {"member": "B_N in h-BN", "note": "The defect bends or strains the whole cell, so its energies depend on the cell's size, and a substrate would change them.", "HSE06": 7.09, "r²SCAN+rVV10": 7.26, "rev-vdW-DF2": 6.89}, {"member": "B_Se in InSe", "HSE06": 4.73, "r²SCAN+rVV10": 4.62, "rev-vdW-DF2": 4.26}, {"member": "B_S in HfS₂", "note": "A carrier spreads over the cell, so this value depends on the cell's size. In r²SCAN+rVV10 it moves by +0.17 eV from Γ to the zone's boundary.", "HSE06": 5.81, "r²SCAN+rVV10": 5.78, "rev-vdW-DF2": 5.23}, {"member": "B_S in ZrS₂", "note": "A carrier spreads over the cell, so this value depends on the cell's size. In r²SCAN+rVV10 it moves by +0.12 eV from Γ to the zone's boundary.", "HSE06": 5.18, "r²SCAN+rVV10": 5.17, "rev-vdW-DF2": 4.68}, {"member": "B_Se in HfSe₂", "note": "A carrier spreads over the cell, so this value depends on the cell's size. In r²SCAN+rVV10 it moves by +0.24 eV from Γ to the zone's boundary.", "HSE06": 5.22, "r²SCAN+rVV10": 5.16, "rev-vdW-DF2": 4.53}, {"member": "B_Se in ZrSe₂", "note": "A carrier spreads over the cell, so this value depends on the cell's size. In r²SCAN+rVV10 it moves by +0.23 eV from Γ to the zone's boundary.", "HSE06": 4.71, "r²SCAN+rVV10": 4.68, "rev-vdW-DF2": 4.1}, {"member": "B_Se in PtSe₂", "note": "The defect overlaps its images, so this value depends on the cell's size. In r²SCAN+rVV10 it moves by +0.17 eV from Γ to the zone's boundary.", "HSE06": 2.48, "r²SCAN+rVV10": 2.33, "rev-vdW-DF2": 2.14}, {"member": "B_S in PtS₂", "HSE06": 2.61, "r²SCAN+rVV10": 2.51, "rev-vdW-DF2": 2.36}, {"member": "B_S in SnS₂", "note": "At the charge 0 the same atoms were 2.1 eV lower as another defect, in HSE06, which isn't counted.", "HSE06": 4.86}, {"member": "B_Se in SnSe₂", "note": "Its atoms didn't stay as named."}, {"member": "B_Se in PdSe₂", "HSE06": 2.6, "r²SCAN+rVV10": 2.33, "rev-vdW-DF2": 2.18}, {"member": "B_Se in GaSe", "note": "At the charge 0 the same atoms were 0.2 eV lower as another defect, in HSE06, which isn't counted.", "HSE06": 4.48, "r²SCAN+rVV10": 4.36, "rev-vdW-DF2": 3.99}, {"member": "B_S in GaS", "note": "At the charge 0 the same atoms were 0.2 eV lower as another defect, in HSE06, which isn't counted.", "HSE06": 4.62, "r²SCAN+rVV10": 4.59, "rev-vdW-DF2": 4.26}, {"member": "B_Te in GaTe", "note": "At the charge 0, r²SCAN+rVV10 has another shape or spin than HSE06, and rev-vdW-DF2 starts from that.", "HSE06": 4.05, "r²SCAN+rVV10": 3.75, "rev-vdW-DF2": 3.48}, {"member": "B_O in SnO", "note": "At the charge 0 the same atoms were 0.9 eV lower as another defect, in HSE06, which isn't counted.", "HSE06": 5.47, "r²SCAN+rVV10": 6.16, "rev-vdW-DF2": 5.6}, {"member": "B_S in SnS", "note": "At the charge 0 the same atoms were 0.6 eV lower as another defect, in HSE06, which isn't counted.", "HSE06": 4.13, "r²SCAN+rVV10": 4.15, "rev-vdW-DF2": 4.09}, {"member": "B_Se in SnSe", "note": "At the charge 0 the same atoms were 0.3 eV lower as another defect, in HSE06, which isn't counted.", "HSE06": 4.25, "r²SCAN+rVV10": 4.14, "rev-vdW-DF2": 4.06}, {"member": "B_S in GeS", "note": "At the charge 0 the same atoms were 0.4 eV lower as another defect, in HSE06, which isn't counted.", "HSE06": 3.37, "r²SCAN+rVV10": 3.46, "rev-vdW-DF2": 3.65}, {"member": "B_Se in GeSe", "note": "At the charge 0 the same atoms were 0.2 eV lower as another defect, in HSE06, which isn't counted. The defect bends or strains the whole cell, so its energies depend on the cell's size, and a substrate would change them.", "HSE06": 3.32, "r²SCAN+rVV10": 3.24, "rev-vdW-DF2": 3.71}, {"member": "B_S in MoSSe", "HSE06": 4.02, "r²SCAN+rVV10": 4.02, "rev-vdW-DF2": 3.93}, {"member": "B_Se in MoSSe", "HSE06": 3.45, "r²SCAN+rVV10": 3.4, "rev-vdW-DF2": 3.29}, {"member": "B_S in WSSe", "HSE06": 4.17, "r²SCAN+rVV10": 4.11, "rev-vdW-DF2": 3.99}, {"member": "B_Se in WSSe", "HSE06": 3.55, "r²SCAN+rVV10": 3.43, "rev-vdW-DF2": 3.28}, {"member": "B_Te in WTe₂", "HSE06": 2.45, "r²SCAN+rVV10": 2.3, "rev-vdW-DF2": 2.22}, {"member": "B_S in PdS₂", "HSE06": 2.15, "r²SCAN+rVV10": 1.96, "rev-vdW-DF2": 1.85}], "agreement": {"margin": 0.1, "all methods": {"on_each_member's_sign": {"agree": 28, "disagree": 0}, "on_each_pair's_order": {"agree": 324, "disagree": 10, "too_close_to_tell": 44}}, "r²SCAN+rVV10 against HSE06": {"on_each_member's_sign": {"agree": 28, "disagree": 0}, "on_each_pair's_order": {"agree": 342, "disagree": 1, "too_close_to_tell": 35}, "mean_difference": -0.0468, "mean_absolute_difference_as_percent_of_the_mean_size": 2.9, "mean_absolute_difference_in_changes_between_members_as_percent_of_their_mean_size": 11.7}, "rev-vdW-DF2 against HSE06": {"on_each_member's_sign": {"agree": 28, "disagree": 0}, "on_each_pair's_order": {"agree": 324, "disagree": 10, "too_close_to_tell": 44}, "mean_difference": -0.25, "mean_absolute_difference_as_percent_of_the_mean_size": 7.7, "mean_absolute_difference_in_changes_between_members_as_percent_of_their_mean_size": 21.7}}}, {"quantity": "the (+1/0) level, in eV above the middle of each method's own gap"}, {"quantity": "the (0/-1) level, in eV above the middle of each method's own gap"}]}